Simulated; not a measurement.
{"formula": "CsSr(N3)3", "space_group": "C2/c", "property": "large polarons", "method": {"name": "r²SCAN, by Fröhlich's model and Feynman's solution of it, from the band masses, the Born charges and the vibrations at Γ", "program": "dft", "known_error": "In our tests on six simple semiconductors and halides, the electrons' coupling lay within 20% of the value that follows from measurements in five (listed by Devreese, arXiv:cond-mat/0004497) and was half of it in CuCl (whose measured phonon we took from memory), and holes, edges of d or f bands and compounds of Pb, Bi or Po weren't tested."}, "notes": ["Masses are in electron masses, at the polar phonons' energy from each band edge, and α is the Fröhlich coupling. The model leaves out short-range forces, which can trap a carrier whatever its α.", "Here k is in the reciprocal vectors of the cell that is given.", "The remaining notes are on the crystal's structure and ground state.", "r²SCAN makes azides too stable beside N₂. So an azide can seem stable though the real one would release energy by giving off N₂.", "The gap in r²SCAN is typically 20 to 30% too narrow, by our tests."], "caution": "Some of these results are doubtful; see the notes after them.", "values": {"electron_frohlich_coupling": 6.59, "electron_polaron_binding_meV": null, "electron_polaron_mass_m_e": null, "hole_frohlich_coupling": 10.2, "hole_polaron_binding_meV": null, "hole_polaron_mass_m_e": null, "mean_longitudinal_polar_phonon_meV": 27}, "structure": {"cell": {"a": 9.162, "b": 10.19, "c": 9.04, "beta": 120.03}, "sites": [["Cs", "4e", 0, 0.2971, 0.25], ["Sr", "4e", 0, 0.7393, 0.25], ["N", "4a", 0, 0, 0], ["N", "8f", 0.0603, 0.1039, 0.5486], ["N", "8f", 0.1742, 0.4149, 0.6516], ["N", "8f", 0.1964, 0.4854, 0.102], ["N", "8f", 0.2181, 0.3842, 0.053]], "relaxed_in": "r²SCAN", "starting_structure": "a measured one from the Crystallography Open Database"}, "ground_state": {"method": "r²SCAN", "program": "dft", "energy_above_hull_meV_per_atom": 36, "magnetic_order": "none"}, "notes_on_the_results": {"notes": ["ε∞ is 2.79 and ε₀ is 7.08, and 1/ε∞ − 1/ε₀, as a mean over directions, is 0.220. The longitudinal polar modes that screen most lie between 15 and 31 meV.", "Electrons, at Γ: the conductivity mass is 1.4, and α uses ⟨√m⟩² = 1.5. Summed over the polar modes, α is 6.59, and with a mean phonon of 27 meV the length √(ħ/2mω) is 9.7 Å. The polaron is bound by 200 meV, and its mass is 21. By direction and band, the masses run from about 0.90 to 3.3 or more, so one mass stands for them only roughly. The polaron's binding and mass count as no value, since so strongly coupled a carrier may well trap itself and hop, which a large polaron's model doesn't describe.", "Holes, at the zone-boundary point k = (0, 1, 0): the conductivity mass is 3.7, and α uses ⟨√m⟩² = 4.0. Summed over the polar modes, α is 10.21, and with a mean phonon of 28 meV the length √(ħ/2mω) is 5.9 Å. The polaron is bound by 386 meV, and its mass is 1100. With the band's anisotropy, the coupling is taken to add to the polaron's mass as α = 12.06 would in a round band. By direction and band, the masses run from about 2.0 to 6.4 or more, so one mass stands for them only roughly. The polaron's binding and mass count as no value, since so strongly coupled a carrier may well trap itself and hop, which a large polaron's model doesn't describe."]}, "run_times": {"this_property": ["r²SCAN DFPT Γ-point phonons, permittivity and Born charges with their ground state (22 atoms, 32 k-points, further k-points of its own for the field's response): 34 s on 16 vCPUs (AMD EPYC).", "r²SCAN single point with band energies, 2 runs (22 atoms, 32 k-points, bands at 105 k-points): 14 to 26 s each on 16 vCPUs.", "r²SCAN single point with band energies, 3 runs (22 atoms, 32 k-points): from 20 s (bands at 8 k-points) to 25 s (bands at 15 k-points) on 4 vCPUs (Intel Xeon), summing to 67 s.", "Together these used 24 vCPU-minutes."]}}